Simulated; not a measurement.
{"formula": "Pt4CuGa", "space_group": "C2/m", "property": "electric field gradients and quadrupole couplings", "method": {"name": "r²SCAN", "program": "dft", "known_error": "These runs use's own PAW data, which differ from the ground state's."}, "notes": ["The gradients are for atoms at rest. Vzz is the tensor's principal value of largest size. A coupling is the size of eQVzz/h, for the isotope's tabulated quadrupole moment Q (Stone, IAEA, INDC(NDS)-0833, 2021). A site's number counts its element's sites in the structure's order.", "Spin–orbit coupling is left out, which can move the gradients at and beside Pt. In our tests it moved some heavy elements' by next to nothing, and Bi's in Bi₂Se₃ by over half."], "caution": "Some of these results are doubtful; see the notes after them.", "values": {"sites": {"Pt1": {"Vzz_1e21_V_per_m2": 7.05, "asymmetry": 0.58, "Vzz_axis": "at 36° to its shortest bond (to Ga)"}, "Pt2": {"Vzz_1e21_V_per_m2": 7.58, "asymmetry": 0.26, "Vzz_axis": "at 36° to its shortest bond (to Ga)"}, "Cu": {"Vzz_1e21_V_per_m2": 1.64, "asymmetry": 0.27, "isotope": "63Cu", "quadrupole_coupling_size_MHz": 8.73, "highest_NQR_line_MHz": 4.42}, "Ga": {"Vzz_1e21_V_per_m2": -3.39, "asymmetry": 0.68, "isotope": "69Ga", "quadrupole_coupling_size_MHz": 14.0, "highest_NQR_line_MHz": 7.52}}}, "structure": {"cell": {"a": 11.369, "b": 2.806, "c": 5.579, "beta": 104.29}, "sites": [["Pt", "4i", 0.3436, 0, 0.172], ["Pt", "4i", 0.3435, 0, 0.6714], ["Cu", "2a", 0, 0, 0], ["Ga", "2c", 0, 0, 0.5]], "relaxed_in": "r²SCAN", "starting_structure": "a calculated one from the Alexandria database"}, "ground_state": {"method": "r²SCAN", "program": "dft", "energy_above_hull_meV_per_atom": 30, "magnetic_order": "none"}, "notes_on_the_results": {"notes": ["At Pt2, a coarser mesh of k-points changes the gradient by 6%.", "By Löwdin's projections in the DFT code, Pt1's d orbitals hold 9.06 electrons, and dxy + dx²−y² − (dxz + dyz)/2 − dz² is 0.00, with z along the axis of Vzz; Pt2's d orbitals hold 9.06 electrons, and dxy + dx²−y² − (dxz + dyz)/2 − dz² is −0.01, with z along the axis of Vzz. These counts move charge from anions to cations, so they compare only between sites with like neighbours, and to about 0.03 electron. A positive imbalance makes Vzz more positive, but uneven p orbitals, which aren't counted, often outweigh it.", "The gradient at Pt1 and Pt2 is what is left of large parts that cancel.", "At Cu and Ga, a coarser mesh of k-points may change the gradient by up to a quarter, or by 0.04 × 10²¹ V/m² where it is small.", "We haven't compared a gradient at Pt1 and Pt2 with measurement, so the known error doesn't cover it."]}, "run_times": {"this_property": ["r²SCAN single point with electric field gradients (6 atoms, 4,500 k-points): 36 s on 16 vCPUs (Intel Xeon).", "r²SCAN single point with electric field gradients on a coarser k-mesh as a check (6 atoms, 2,304 k-points): 90 s on 4 vCPUs (Intel Xeon).", "r²SCAN single point (6 atoms, 972 k-points): 45 s on 4 vCPUs (AMD EPYC).", "Together these used 19 vCPU-minutes."]}}